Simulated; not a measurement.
{"formula": "Sc3AuC2", "space_group": "P6_3/mmc", "property": "Mössbauer parameters", "of": {"nucleus": "197Au"}, "method": {"name": "r²SCAN", "program": "dft", "known_error": "Those of linear gold(I) were 11 to 38% too small, and those of square-planar gold(III) up to 1.9 mm/s off, most of all where the measured one is near zero."}, "notes": ["Spin–orbit coupling is left out, which can move the gradients at and beside Au. In our tests it moved some heavy elements' by next to nothing, and Bi's in Bi₂Se₃ by over half.", "The line was fitted to shifts from −1.47 to +2.45 mm/s, so one outside that range may be further off.", "The remaining notes are on the crystal's structure and ground state.", "In an intermetallic compound, boride, carbide or silicide of a transition metal, the gap in r²SCAN can be too wide as well as too narrow."], "structure": {"cell": {"a": 3.382, "c": 18.927}, "sites": [["Sc", "2a", 0, 0, 0], ["Sc", "4f", "1/3", "2/3", 0.1312], ["Au", "2b", 0, 0, 0.25], ["C", "4f", "1/3", "2/3", 0.5762]], "relaxed_in": "r²SCAN", "starting_structure": "a calculated one from the Open Quantum Materials Database"}, "values": {"sites": {"Au": {"isomer_shift_mm_per_s": null, "quadrupole_splitting_mm_per_s": 1.85, "Vzz_1e21_V_per_m2": 17.5, "asymmetry": 0, "Vzz_axis": "along c"}}}, "ground_state": {"method": "r²SCAN", "program": "dft", "energy_above_hull_meV_per_atom": 8, "magnetic_order": "none"}, "notes_on_the_results": {"notes": ["The parameters are for atoms at rest. Velocities are for the γ ray of 77.3 keV. The splitting has the sign of eQVzz, for the ground level's tabulated quadrupole moment Q of +547 mb (Stone, IAEA, INDC(NDS)-0833, 2021).", "At Au the isomer shift comes out as +7.59 mm/s.", "By Löwdin's projections in the DFT code, Au's d orbitals hold 9.75 electrons, and dxy + dx²−y² − (dxz + dyz)/2 − dz² is +0.04, with z along the axis of Vzz. These counts move charge from anions to cations, so they compare only between sites with like neighbours, and to about 0.03 electron. A positive imbalance makes Vzz more positive, but uneven p orbitals, which aren't counted, often outweigh it.", "The isomer shift is against a source in Pt, from the density at the nucleus by a straight line that is fitted to the measured shifts of 12 sites. It misses those by nearly a fifth of their range, so the shift isn't given as a value."]}, "run_times": {"this_property": ["r²SCAN single point with electric field gradients (12 atoms, 675 k-points): 31 s on 4 vCPUs (Intel Xeon).", "r²SCAN single point (12 atoms, 675 k-points): 21 s on 4 vCPUs (AMD EPYC).", "Together these used 3.5 vCPU-minutes."]}}